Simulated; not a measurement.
{"formula": "Mg2CdS3", "space_group": "Fdd2", "property": "point defect", "of": {"defect": "Cd on S's site", "site": ["S", "16b", 0.0003, 0.2464, 0.3703]}, "method": {"name": "r²SCAN supercell at one k-point, searched from several starting structures in PBEsol, corrected for its size, and set against HSE06's band edges", "program": "VASP 6.6.1, with our DFT code for the band edges and the permittivity, and pydefect 0.10.1 for the correction"}, "notes": ["The remaining notes are on the crystal's structure and ground state.", "The gap in r²SCAN is typically 20 to 30% too narrow, by our tests."], "caution": "Some of these results are doubtful; see the notes after them.", "structure": {"cell": {"a": 8.102, "b": 24.308, "c": 11.464}, "sites": [["Mg", "8a", 0, 0, 0], ["Mg", "8a", 0, 0, 0.4994], ["Mg", "16b", 0.0008, 0.166, 0.4989], ["Cd", "16b", 0.0007, 0.3319, 0.4992], ["S", "16b", 0.0003, 0.2464, 0.3703], ["S", "16b", 0.0077, 0.0814, 0.8751], ["S", "16b", 0.0073, 0.4171, 0.8775]], "relaxed_in": "r²SCAN", "starting_structure": "a calculated one from the Alexandria database"}, "values": {"host_band_gap_eV": 3.57, "stable_charges": [2, 1, 0], "further_charges_may_be_stable": true, "transition_levels": [{"charges": "+2/+1", "above_valence_band_eV": 2.31, "below_conduction_band_eV": 1.27}, {"charges": "+1/0", "above_valence_band_eV": 2.63, "below_conduction_band_eV": 0.94}], "formation_energy_with_fermi_level_at_valence_band_top_eV": {"+2": -0.91, "+1": 1.39, "0": 4.02, "-1": 7.67, "-2": 11.43}, "formation_energy_with_fermi_level_in_mid_gap_eV": 2.66, "growth_for_these_energies": {"favours_the_defect": "most", "chemical_potentials_from_elements_at_0_K_eV": {"Cd": 0.0, "S": -1.62}, "in_equilibrium_with": ["the phases into which the crystal would decompose, in its place", "elemental Cd", "solid CdS from the Materials Project"]}, "opposite_growth": {"chemical_potentials_from_elements_at_0_K_eV": {"Cd": -1.62, "S": 0.0}, "in_equilibrium_with": ["the phases into which the crystal would decompose, in its place", "elemental S", "solid CdS from the Materials Project"], "adds_to_formation_energy_eV": 3.24}, "unpaired_electrons": {"+2": 0, "+1": 1, "0": 0}, "capture_of_a_carrier": {"charge_before": 1, "captures": "hole", "zero_phonon_line_eV": 2.3, "relaxation_energy_eV": 0.75, "mean_phonon_energy_meV": 25, "huang_rhys_factor": 30.6, "classical_barrier_to_nonradiative_capture_eV": 0.81, "emission_peak_if_radiative_eV": 1.55, "emission_width_at_300_K_eV": 0.48}}, "ground_state": {"method": "r²SCAN", "program": "our DFT code", "energy_above_hull_meV_per_atom": 21, "magnetic_order": "none"}, "notes_on_the_results": {"notes": ["Charges from +2 to −4 were calculated, in a supercell of 72 atoms whose images lie 11.5 Å apart. There, at one mean-value k-point, away from Γ, VASP relaxed 26 defect structures with PBEsol, and then, with r²SCAN, the best at each charge that the defect held. A relaxation stops, often at its first step in the second functional, once it is predicted to gain under 4 meV more in the first or 8 meV in the second, and that gain is counted. One that runs out of steps may have up to 50 meV left. The size correction (after Kumagai and Oba) uses a static permittivity of 7.0 to 7.1 by axis. Of three sites it is on the one that is lowest at a charge of −4, by 0.27 and 0.30 eV in PBEsol. Its other charges were started only there, and on another site its levels may differ.", "Aligned by the mean electrostatic potential, HSE06's valence-band top lies 0.42 eV below r²SCAN's, and its conduction-band bottom 0.08 eV above r²SCAN's, whose gap is 3.07 eV with the supercell's settings. Unless it is said below, a deep level stays put while those edges move, so its depth changes by that edge's shift.", "No negative state was found to be stable in the gap (though the crossing (0/−1) lies only 0.07 eV inside the conduction band).", "At a charge of 0, it has 1 Cd at 2.69 Å, 3 Mg at 2.75 to 3.03 Å and 1 S at 3.22 Å, where S had 3 Mg at 2.45 Å and 1 Cd at 2.55 Å, and lies 0.6 Å off the site, and one Cd atom has moved 1.0 Å off its site. At a charge of +1, with one unpaired electron and 52% of the atoms' spin on two Cd, it has 1 Cd at 2.77 Å and 3 Mg at 2.85 to 3.09 Å, where S had 3 Mg at 2.45 Å and 1 Cd at 2.55 Å, and lies 0.5 Å off the site, and 2 Mg atoms have moved 0.6 to 0.7 Å away from the defect's site. At a charge of +2, it has 1 Cd at 3.03 Å and 3 Mg at 3.12 to 3.19 Å, where S had 3 Mg at 2.45 Å and 1 Cd at 2.55 Å, and 3 Mg atoms have moved 0.6 to 0.7 Å away from the defect's site.", "At a charge of −2 it or the atoms near it can rearrange, but the best such structure that was found misses being stable by 0.26 eV where it comes nearest: it has 3 Cd at 2.73 to 2.91 Å and 3 Mg at 2.76 to 2.82 Å, where S had 3 Mg at 2.45 Å and 1 Cd at 2.55 Å, and lies 0.7 Å off the site, and 2 Cd atoms have moved 1.4 to 1.5 Å towards the defect's site.", "These energies put the crystal 21 meV per atom above its competing phases of other formulas, which is within the functional's error, so it is taken as level with them, which narrows the chemical potentials' range or fixes them.", "At a charge of +1 the defect can capture a hole from the valence-band top, which frees 2.30 eV. The atoms then move, by 9.3 amu^½ Å in mass-weighted distance, and give 0.75 eV to phonons, so the emission peaks at 1.55 eV. Of that relaxation, 0.17 eV is the correction for the cell's size, mostly for the ions' polarisation beyond it. The motion and its forces are only those within the cell. By the forces that set off that motion, the phonons' mean energy is 25 meV, and so the Huang–Rhys factor is 31. That makes the band 0.32 eV wide at half its height in the cold, and 0.48 eV at 300 K. The two states' parabolas cross 0.81 eV up, which is the classical barrier to capture without light. Any error in HSE06's gap passes into these energies. Stiff modes rule the phonons' mean energy, so the Huang–Rhys factor is a lower bound. In our tests in GaN, this method's emission peaks were 0.15 to 0.9 eV too low.", "A separate search, for the crystal's doping limits, found this defect lower, with a formation energy at the valence-band top of −1.62 eV at a charge of +4, −1.56 eV at +3, −1.24 eV at +2, 0.99 eV at +1 and 7.09 eV at −1, though perhaps on another site. So a stable charge or a level may be missing or wrong here.", "With the Fermi level at the valence-band top, the formation energy is 15.75 eV at a charge of −3 and 20.65 eV at −4. By these runs those charges are never stable, and in a larger cell the defect may not keep them.", "With the Fermi level less than 0.46 eV above the valence-band top its energy is below zero, so it would form until it had pushed the Fermi level back.", "Only the nearest neighbours are listed, so longer bonds may be left out. HSE06 often makes so wide a gap too narrow, by a few tenths of an eV or, in the widest, by over 2 eV, so levels may lie further from one edge or both than is given, and one just inside the true gap may be missed. The edges' error also passes into the formation energies of charged states, and of those with a shallow or localised carrier."], "on_the_method": {"known_error": "This sort of defect wasn't checked systematically, but donors' levels deeper than 0.1 eV were 0.4 eV from measured ones on average, and anion vacancies' 0.6 eV; formation energies were 0.5 eV off for Schottky and Frenkel pairs, nearly all in halides, and a like calculation of neutral oxygen vacancies was 0.8 eV off."}}, "run_times": {"this_property": ["Our DFT code, r²SCAN single point (24 atoms, 25 k-points): 18 s on 4 vCPUs (Intel Xeon 6975P-C).", "Our DFT code, HSE06 single point (24 atoms, 15 k-points): 1.9 min on 16 vCPUs (Intel Xeon).", "Our DFT code, r²SCAN single point with band energies (24 atoms, 32 k-points, bands at 4 k-points): 29 s on 4 vCPUs (Intel Xeon 6975P-C).", "Our DFT code, r²SCAN DFPT Γ-point phonons, permittivity and Born charges with their ground state (24 atoms, 25 k-points, further k-points of its own for the field's response): 98 s on 16 vCPUs (AMD EPYC).", "pydefect, finite-size charge corrections, 30 runs: 2 to 4 s each on 4 vCPUs, summing to 73 s.", "Its runs, timed or not, include those on the perfect crystal, and any on an element, but not those behind its hull of competing phases."]}}